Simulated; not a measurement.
{"formula": "Au2GeS3", "space_group": "Cmc2_1", "property": "Mössbauer parameters", "of": {"nucleus": "197Au"}, "method": {"name": "r²SCAN+rVV10", "program": "dft", "known_error": "Those of linear gold(I) were 11 to 38% too small, and those of square-planar gold(III) up to 1.9 mm/s off, most of all where the measured one is near zero."}, "notes": ["Spin–orbit coupling is left out, which can move the gradients at and beside Au. In our tests it moved some heavy elements' by next to nothing, and Bi's in Bi₂Se₃ by over half."], "caution": "The crystal's structure or ground state is in some doubt; see the notes after the results.", "structure": {"cell": {"a": 11.521, "b": 7.906, "c": 6.072}, "sites": [["Au", "8b", 0.138, 0.0065, 0], ["Ge", "4a", 0, 0.3608, 0.334], ["S", "4a", 0, 0.376, 0.707], ["S", "8b", 0.1629, 0.2192, 0.2584]], "relaxed_in": "r²SCAN+rVV10", "starting_structure": "a calculated one from the Alexandria database"}, "values": {"sites": {"Au": {"isomer_shift_mm_per_s": null, "quadrupole_splitting_mm_per_s": -4.7, "Vzz_1e21_V_per_m2": -43.4, "asymmetry": 0.36, "Vzz_axis": "towards a neighbouring S"}}}, "ground_state": {"method": "r²SCAN+rVV10", "program": "dft", "energy_above_hull_meV_per_atom": 49, "magnetic_order": "none"}, "notes_on_the_results": {"notes": ["The parameters are for atoms at rest. Velocities are for the γ ray of 77.3 keV. The splitting has the sign of eQVzz, for the ground level's tabulated quadrupole moment Q of +547 mb (Stone, IAEA, INDC(NDS)-0833, 2021).", "At Au the isomer shift comes out as +1.37 mm/s.", "By Löwdin's projections in the DFT code, Au's d orbitals hold 9.70 electrons, and dxy + dx²−y² − (dxz + dyz)/2 − dz² is +0.22, with z along the axis of Vzz. These counts move charge from anions to cations, so they compare only between sites with like neighbours, and to about 0.03 electron. A positive imbalance makes Vzz more positive, but uneven p orbitals, which aren't counted, often outweigh it.", "The isomer shift is against a source in Pt, from the density at the nucleus by a straight line that is fitted to the measured shifts of 12 sites. It misses those by nearly a fifth of their range, so the shift isn't given as a value.", "The remaining notes are on the crystal's structure and ground state.", "Learned potentials relaxed some other structures of this formula and put them higher, and DFT didn't calculate them, so one may still be lower.", "At its size, the gap in r²SCAN+rVV10 is typically 20 to 40% too narrow, by our tests, and can be under half the real one."]}, "run_times": {"this_property": ["r²SCAN+rVV10 single point with electric field gradients (12 atoms, 144 k-points): 18 s on 4 vCPUs (Intel Xeon).", "r²SCAN+rVV10 single point (12 atoms, 144 k-points): 36 s on 4 vCPUs (AMD EPYC).", "Together these used 3.6 vCPU-minutes."]}}